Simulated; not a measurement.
{"formula": "Cs4PoO5", "space_group": "I4", "property": "spin–orbit splittings at the band edges", "method": {"name": "r²SCAN with spin–orbit coupling", "program": "dft", "known_error": "In our tests on 11 semiconductors with no atom heavier than tellurium, r²SCAN's split-off energies were typically 5% under the measured ones (in Carrier and Wei, arXiv:cond-mat/0403409), while its gaps are usually too narrow, and its spin splittings have had only one test against measurement (Sakano et al., arXiv:1205.3005)."}, "notes": ["The bands, and so the gap, were made self-consistent with spin–orbit coupling, with no atom moved.", "Coordinates of k are in the reciprocal axes of the conventional cell.", "The remaining notes are on the crystal's structure and ground state.", "Nearly all the compounds of Po from which the hull is built are copies of like elements' compounds, so a missing competing phase is likelier than usual."], "caution": "The crystal's structure or ground state is in some doubt; see the notes after the results.", "values": {"r²SCAN_gap_without_the_coupling_eV": 1.64, "r²SCAN_gap_with_the_coupling_eV": 1.67, "valence_top_at": "near k = (0.02, 0.35, 0)", "conduction_bottom_at": "Γ", "valence_spin_splitting_meV": 1, "conduction_spin_splitting_meV": 0, "conduction_spin_splitting_coefficient_α_eV_Å": "under 0.05"}, "structure": {"cell": {"a": 8.956, "c": 6.158}, "sites": [["Cs", "8c", 0.0945, 0.3004, 0], ["Po", "2a", 0, 0, 0.4679], ["O", "2a", 0, 0, 0.1473], ["O", "8c", 0.0746, 0.211, 0.5268]], "relaxed_in": "r²SCAN", "starting_structure": "a guess, made by putting other elements into another crystal's structure, with its cell estimated from like compounds, by learned potentials and a fit to DFT's volumes"}, "ground_state": {"method": "r²SCAN", "program": "dft", "energy_above_hull_meV_per_atom": 0, "magnetic_order": "none"}, "notes_on_the_results": {"notes": ["Without the coupling, neither edge is a threefold level that lies clear of the other bands, so no split-off energy is given.", "Spins at the valence edge: the band's two branches lie within 1 meV of each other. The edge is a valley away from the k-points at which time reversal makes them meet, so it has no linear coefficient.", "Spins at the conduction edge: the band's two branches lie within 1 meV of each other. Near Γ they have no splitting that is linear in k, or one with a coefficient under 0.05 eV Å.", "The remaining notes are on the crystal's structure and ground state.", "Spin–orbit coupling narrows the gap in r²SCAN little, if at all. In our tests on such compounds of Pb, Bi or Po, that gap was typically 20 to 30% narrower than HSE06's, which may itself be too wide."]}, "run_times": {"this_property": ["r²SCAN+SOC single point with band energies (10 atoms, 45 k-points, with a search for the band edges over many further k-points): 1.8 min on 16 vCPUs (Intel Xeon)."]}}